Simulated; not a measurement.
{"material": "amorphous C₆₃B₃₂H₅ at 2.732 g/cm³", "nominal_atomic_percent": {"B": 32.0, "C": 63.0, "H": 5.0}, "how_its_cells_were_made": "Learned potentials (NEPs) cooled 6 melts of about 104 atoms (starting temperature 4000 K) at 8.7 to 140 K/ps, at the stated density. Of several coolings of each, the amorphous one of lowest energy was annealed by the learned potential PET-MAD. The amorphous ones were 6 from NEP89. VASP, in r²SCAN+rVV10 without spin, then relaxed each glass's atoms at 0 K. Springs hindered gas molecules from forming while it was hot. The density is an input. So fast a quench leaves far more dangling bonds than a real film has, and the composition may really crystallise or unmix.", "cell": "Number 1 of 6. One cell's values scatter about the glass's.", "atoms_in_the_cell": {"B": 33, "C": 65, "H": 5}, "structure": {"method": "A learned potential's quench, last relaxed in r²SCAN+rVV10 by our DFT code.", "cubic_cell_side_angstrom": 8.855, "positions_angstrom": {"B": [[0.03, 1.3, 2.16], [1.71, 7.42, 6.14], [8.65, 8.34, 0.79], [8.62, 8.0, 6.72], [7.58, 3.99, 7.74], [4.63, 1.42, 2.48], [4.22, 0.62, 0.96], [2.11, 4.03, 4.24], [3.51, 5.49, 7.9], [6.79, 2.34, 3.24], [5.87, 1.62, 0.85], [8.16, 5.79, 4.0], [3.76, 1.88, 7.7], [5.93, 2.73, 6.98], [8.84, 6.55, 0.62], [0.95, 8.08, 4.82], [0.2, 7.39, 2.66], [3.32, 7.66, 0.1], [1.13, 3.38, 5.53], [3.13, 8.3, 7.02], [1.03, 2.87, 7.31], [0.85, 0.11, 8.46], [2.27, 0.14, 2.73], [6.69, 5.84, 0.57], [0.55, 2.83, 0.38], [5.11, 8.6, 7.58], [7.21, 5.74, 6.79], [6.62, 8.59, 5.37], [8.35, 3.0, 5.45], [7.43, 7.32, 0.05], [7.0, 8.68, 1.07], [7.6, 7.63, 4.07], [6.64, 8.69, 2.87]], "C": [[4.79, 3.5, 8.83], [0.32, 5.84, 1.9], [7.98, 1.57, 7.43], [4.13, 0.62, 6.79], [4.58, 4.37, 4.23], [5.38, 2.32, 8.4], [2.71, 5.43, 1.36], [5.91, 7.4, 0.87], [2.41, 8.84, 8.64], [3.58, 3.29, 4.07], [0.44, 1.49, 7.78], [1.54, 7.81, 3.4], [4.35, 7.74, 2.81], [2.23, 2.69, 2.23], [8.34, 8.63, 5.24], [2.55, 6.07, 5.98], [6.05, 5.8, 5.61], [5.9, 1.15, 3.41], [0.89, 5.24, 7.57], [5.71, 7.41, 2.41], [4.53, 5.45, 3.2], [2.98, 1.34, 0.12], [8.17, 5.04, 2.61], [4.81, 8.15, 0.16], [1.39, 3.84, 2.8], [7.39, 2.67, 6.68], [0.42, 5.58, 5.06], [6.46, 4.99, 8.11], [3.57, 2.18, 5.16], [0.27, 3.98, 8.15], [3.61, 2.63, 2.75], [2.37, 6.64, 3.71], [1.15, 6.47, 8.43], [1.52, 1.36, 2.28], [8.31, 2.64, 1.65], [1.94, 2.13, 0.91], [7.37, 7.31, 7.34], [6.71, 6.23, 4.32], [8.8, 5.43, 6.37], [4.75, 3.93, 1.37], [3.74, 0.09, 2.48], [8.71, 3.64, 2.8], [8.14, 8.8, 2.22], [4.86, 3.77, 6.54], [6.77, 5.16, 2.06], [7.86, 3.13, 4.0], [3.78, 6.9, 6.39], [6.15, 7.91, 6.69], [3.56, 2.94, 6.47], [1.11, 7.66, 7.5], [2.28, 4.99, 7.04], [6.15, 3.86, 1.82], [5.16, 6.86, 6.18], [1.94, 5.58, 4.67], [1.56, 5.1, 2.02], [3.72, 6.68, 3.42], [6.83, 2.69, 1.55], [5.95, 6.04, 3.01], [4.86, 4.59, 7.84], [2.63, 6.27, 0.18], [4.53, 1.09, 5.46], [3.99, 4.93, 1.88], [5.21, 4.6, 5.38], [5.65, 0.75, 4.8], [2.28, 3.6, 6.63]], "H": [[6.8, 0.81, 0.34], [8.41, 0.84, 4.97], [2.58, 1.69, 5.06], [7.31, 0.75, 7.63], [7.17, 3.95, 4.34]]}}, "density": {"method": "It's an input.", "g_per_cm3": 2.73}, "pressure": {"method": "The static pressure at that density, in r²SCAN+rVV10 by our DFT code.", "known_error": "It was within 1.5 GPa of VASP's in 19 films. It depends on the quench, and isn't a prediction of a deposited film's stress.", "caution": "Some of these results are doubtful; see the notes after them.", "gpa": 12.4, "notes_on_the_results": {"caution": ["At this density the quenched network is strongly compressed, so the values below aren't those of a film that is free of stress."]}}, "thermal_conductivity": {"method": "Calculated by the harmonic theory of Allen and Feldman, in r²SCAN+rVV10 without spin, by our plane-wave PAW DFT code. That relaxed the cell's atoms again at its volume, to 0.003 eV/Å, and found its force constants by perturbation theory, at 500 eV and the k-point (¼, ¼, ¼). They were interpolated to 4×4×4 wavevectors. The long-ranged forces of the Born charges are left out in this cell, where the filled and empty levels at that k-point, which may be a defect's, lie within 0.5 eV, and the levels there are smeared by 0.05 eV. A mode's diffusivity sums its couplings to the others by the heat flux, and we gave that sum's delta function a Gaussian's standard deviation of 2.6 meV, which is four spacings of the lower half of the modes. The modes have Bose–Einstein statistics, and the structure is frozen at every temperature. Anharmonicity, the long free paths of sound waves, any electrons' heat and a film's interfaces are left out.", "known_error": "It failed its check, and can read far too low. For 17 films of silicon nitride, silicon and carbon at room temperature, it gave a median 0.7 of the measured value, and 0.4 to 1.0 for eight in ten. It told them apart no better than one constant does. Hydrogenated silicon came out at a third of the measured value, and a bulk diamond-like carbon at under a tenth. Three carbon films read 0.8 to 1.5 at room temperature, and 0.4 to 0.9 at 100 K.", "cautions": ["Some of these results are doubtful; see the notes after them."], "at_300_k_w_per_m_k": 1.91, "along_x_y_and_z_at_300_k_w_per_m_k": [2.24, 1.75, 1.76], "by_temperature_w_per_m_k": {"100 K": 0.438, "150 K": 0.843, "200 K": 1.25, "250 K": 1.61, "300 K": 1.91, "400 K": 2.36, "500 K": 2.64, "600 K": 2.83}, "notes_on_the_results": {"cautions": ["In this cell, halving or doubling the Gaussian changes the value at 100 K by 28%."]}}, "run_times": ["r²SCAN+rVV10 relaxation, perturbation theory and Allen–Feldman sums in our DFT code (103 atoms): 318 s on 16 vCPUs (AMD EPYC)."]}